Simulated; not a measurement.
{"formula": "TaPtGa", "space_group": "F-43m", "property": "point defect", "of": {"defect": "Pt vacancy"}, "method": {"name": "r²SCAN supercell at one k-point, searched from several starting structures in PBEsol, corrected for its size, and set against HSE06's band edges", "program": "VASP 6.6.1, with our DFT code for the band edges and the permittivity, and pydefect 0.10.1 for the correction"}, "notes": ["This method has missed carriers that trap themselves on low-spin Co in its oxides, so it may miss one on Pt here, and a level near a band edge may in truth be deeper.", "Each charge's spin was chosen at a k-point that splits degenerate levels, and in PBEsol unless another came close there, so a higher one may be the true one.", "The remaining notes are on the crystal's structure and ground state.", "In an intermetallic compound, boride, carbide or silicide of a transition metal, the gap in r²SCAN can be too wide as well as too narrow.", "With spin–orbit coupling a gap in r²SCAN is usually too narrow, so it needn't be nearer the real one than the gap without."], "caution": "Some of these results are doubtful; see the notes after them.", "values": {"host_band_gap_eV": 1.63, "stable_charges": [0], "further_charges_may_be_stable": true, "transition_levels": [], "formation_energy_with_fermi_level_at_valence_band_top_eV": {"0": 3.4}, "formation_energy_with_fermi_level_in_mid_gap_eV": 3.4, "growth_for_these_energies": {"favours_the_defect": "most", "chemical_potentials_from_elements_at_0_K_eV": {"Pt": -1.39}, "in_equilibrium_with": ["solid PtGa₂ from the Materials Project", "solid Ta₃Ga₂ from the Materials Project"]}, "opposite_growth": {"chemical_potentials_from_elements_at_0_K_eV": {"Pt": -0.88}, "in_equilibrium_with": ["solid PtGa₂ from the Materials Project", "solid TaPt₂ from the Materials Project"], "adds_to_formation_energy_eV": 0.51}}, "structure": {"cell": {"a": 6.018}, "sites": [["Ta", "4a", 0, 0, 0], ["Pt", "4c", 0.25, 0.25, 0.25], ["Ga", "4b", 0.5, 0.5, 0.5]], "relaxed_in": "r²SCAN", "starting_structure": "a calculated one from the Open Quantum Materials Database"}, "ground_state": {"method": "r²SCAN", "program": "our DFT code", "energy_above_hull_meV_per_atom": 0, "magnetic_order": "none"}, "notes_on_the_results": {"notes": ["Charges from +2 to −4 were calculated, in a supercell of 48 atoms whose images lie 10.4 Å apart. There, at one mean-value k-point, away from Γ, VASP relaxed 15 defect structures with PBEsol, and then, with r²SCAN, the best at each charge that the defect held. A relaxation stops, often at its first step in the second functional, once it is predicted to gain under 4 meV more in the first or 8 meV in the second, and that gain is counted. One that runs out of steps may have up to 50 meV left. The size correction (after Kumagai and Oba) uses a static permittivity of 24.", "Aligned by the mean electrostatic potential, HSE06's valence-band top lies 0.21 eV below r²SCAN's, and its conduction-band bottom 0.16 eV above r²SCAN's, whose gap is 1.26 eV with the supercell's settings. These values leave out spin–orbit coupling, which narrows the ground state's gap by 0.16 eV. Unless it is said below, a deep level stays put while those edges move, so its depth changes by that edge's shift.", "At a charge of 0, its 4 nearest Ta (at first 2.61 Å away) move about 0.2 Å inwards, and its 4 nearest Ga (at first 2.61 Å away) move about 0.1 Å inwards. At a charge of −2, with two unpaired electrons and 52% of the atoms' spin on four Ta, its 4 nearest Ta (at first 2.61 Å away) move about 0.3 Å inwards, and its 4 nearest Ga (at first 2.61 Å away) move about 0.1 Å inwards. At a charge of −4, its 4 nearest Ta (at first 2.61 Å away) move about 0.4 Å inwards, and its 4 nearest Ga (at first 2.61 Å away) move about 0.1 Å inwards.", "At a charge of −2 the defect can capture a hole from the valence-band top, which frees 1.11 eV. Its luminescence isn't settled, since its level (−1/−2) turns on whether one of its orbitals moves with a band edge, which is in doubt, so these numbers are only for information. The atoms then move, by 2.0 amu^½ Å in mass-weighted distance, and give 0.06 eV to phonons, so the emission peaks at 1.04 eV. They relax too little within the cell for the phonons' energy to be told from noise, but by a classical estimate the band is 0.14 eV wide at half its height at 300 K. As it came, that energy is 18 meV, for a Huang–Rhys factor of 3.6, which is only for information. The two states' parabolas cross 4.3 eV up, which is the classical barrier to capture without light. Any error in HSE06's gap passes into these energies. This capture is at the level (−1/−2), 1.11 eV above the valence-band top and 0.52 eV below the conduction-band bottom. That isn't among the levels above, since the state at a charge of −1 misses being stable by 0.15 eV where it comes nearest. In that state, with one unpaired electron and 51% of the atoms' spin on four Ta, its 4 nearest Ta (at first 2.61 Å away) move about 0.25 Å inwards, and its 4 nearest Ga (at first 2.61 Å away) move about 0.1 Å inwards.", "The charge −1 misses being stable by 0.15 eV. But its electron is taken to move with the conduction-band bottom from r²SCAN to HSE06, which adds 0.16 eV, while those at −2 aren't, in much the same structure. So it may be stable, and its energy and levels aren't settled. The charge −3 misses being stable by 0.12 eV. But its electron is taken to move with the conduction-band bottom from r²SCAN to HSE06, which adds 0.16 eV, while those at −4 aren't, in much the same structure. So it may be stable, and its energy and levels aren't settled. Whether a charge more negative than 0 is stable isn't known, since that turns on an energy that this method can't give.", "These numbers aren't settled, and are only for information. With the Fermi level at the valence-band top, the formation energy came out at 4.81 eV at a charge of −1, 5.92 eV at −2, 7.49 eV at −3 and 8.81 eV at −4. Counted from the valence-band top, the runs put the level (0/−2) at 1.26 eV and the level (−2/−4) at 1.45 eV."], "on_the_method": {"known_error": "This sort of defect wasn't checked systematically, but donors' levels deeper than 0.1 eV were 0.4 eV from measured ones on average, and anion vacancies' 0.6 eV; formation energies were 0.5 eV off for Schottky and Frenkel pairs, nearly all in halides, and a like calculation of neutral oxygen vacancies was 0.8 eV off."}}, "run_times": {"this_property": ["Our DFT code, r²SCAN single point (3 atoms, 6×6×6 k-mesh): 5 s on 4 vCPUs (Intel Xeon).", "Our DFT code, HSE06 single point with band energies (3 atoms, 7×7×7 k-mesh, bands at 3 k-points): 15 s on 16 vCPUs (AMD EPYC).", "Our DFT code, r²SCAN single point with band energies (3 atoms, 7×7×7 k-mesh, bands at 4 k-points): 6 s on 4 vCPUs (Intel Xeon).", "Our DFT code, r²SCAN DFPT Γ-point phonons, permittivity and Born charges with their ground state (3 atoms, 432 k-points, 1,024-point k-mesh for the density and further k-points of its own for the field's response): 24 s on 4 vCPUs (AMD EPYC).", "pydefect, finite-size charge corrections, 20 runs: 1 to 3 s each on 4 vCPUs, summing to 40 s.", "Its runs, timed or not, include those on the perfect crystal, and any on an element, but not those behind its hull of competing phases."]}}